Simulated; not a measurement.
{"formula": "Na3PaPu2N6", "space_group": "C2/m", "property": "altermagnetism and spin splitting", "method": {"name": "r²SCAN", "program": "dft", "known_error": "Its classing of a given order agreed with a second analysis for all 137 antiferromagnets in our tests, so it is as sure as the calculated order and structure."}, "notes": ["These values belong to the calculated collinear order, which may well not be the real one, and another order would have others.", "The values leave out spin–orbit coupling.", "The remaining notes are on the crystal's structure and ground state.", "Few compounds of Pa have been made, so a missing competing phase is likelier than usual.", "A partly filled 5f shell has several states in r²SCAN, and a calculation can end in one that is up to 0.1 eV per atom above the lowest, with another gap and another ranking of the magnetic orders.", "The moments on plutonium are the spins alone, without the orbital moment, which opposes the spin and is usually as large or larger. The real moments on plutonium, and their order, may be quite different, or they may vanish.", "r²SCAN puts the filled 5f levels of plutonium too high and the empty ones too low, so the real gap may be much wider than r²SCAN's.", "With spin–orbit coupling a gap in r²SCAN is usually too narrow, so it needn't be nearer the real one than the gap without.", "r²SCAN can choose the wrong magnetic order, or give one to a crystal that really has none."], "caution": "The crystal's structure or ground state is in some doubt; see the notes after the results.", "values": {"is_altermagnet": false, "largest_spin_moment_within_a_sphere_μB": 3.1}, "structure": {"cell": {"a": 15.289, "b": 3.485, "c": 6.893, "beta": 101.91}, "sites": [["Na", "2a", 0, 0, 0], ["Na", "4i", 0.3315, 0, 0.6672], ["Pa", "2c", 0, 0, 0.5], ["Pu", "4i", 0.3322, 0, 0.1646], ["N", "4i", 0.1551, 0, 0.6252], ["N", "4i", 0.1806, 0, 0.0447], ["N", "4i", 0.4856, 0, 0.2847]], "relaxed_in": "r²SCAN", "starting_structure": "a calculated one from the Alexandria database"}, "ground_state": {"method": "r²SCAN", "program": "dft", "energy_above_hull_meV_per_atom": 12, "magnetic_order": "antiferromagnetic", "kind_of_order_is_decided_in_this_method": false}, "notes_on_the_results": {"notes": ["In the calculated order, spins are parallel out to 5.96 Å, and opposed in 1/3 of the Pu–Pu pairs at 6.03 Å and in all at 6.16 Å. The real crystal's pattern can be another.", "It isn't an altermagnet, since a translation takes one spin's atoms to the other's, which makes the two spins' bands the same at every k-point. None of the orders that were searched is one.", "The remaining notes are on the crystal's structure and ground state.", "The magnetic order is undecided, since the lowest states are too close to rank with confidence."]}}